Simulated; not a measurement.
{"formula": "Na2CuFeF7", "space_group": "Cc", "property": "magnetic ground state among collinear orders", "method": {"name": "r²SCAN+U (U = 2.5 eV on Fe)", "program": "dft", "known_error": "On oxides and halides with a U in our tests, it told rightly whether a magnet has a net moment or is an antiferromagnet in 158 of 184, missed measured ordered moments by 0.3 μB on average, and gave an order to 10 of 11 that really have none. Its competing phases and elements may have used any of our builds. Put on one zero, their energies agreed within 0.13 meV per atom in nine of ten, but about one magnetic run in fifty ended in another state."}, "notes": ["The moments are spins alone, and a site's is that within a sphere whose radius is about 0.4 of its atom's shortest bond.", "A label such as Cu1 counts that element's sites, in the structure's order."], "caution": "Some of these results are doubtful; see the notes after them.", "values": {"magnetic_order": "antiferromagnetic", "kind_of_order_is_decided_in_this_method": true, "net_moment_μB_per_formula_unit": 0.0, "site_moments_μB": {"Cu1": [0.77, -0.77], "Cu2": [0.77, -0.77], "Fe2": [4.07, -4.07], "Fe1": [4.07, -4.07], "F1": [0.09, -0.09], "F14": [0.09, -0.09], "F2": [0.09, -0.09], "F13": [0.1, -0.1], "F12": [0.11, -0.11], "F11": [0.1, -0.1], "F6": [0.09, -0.09], "F9": [0.1, -0.1], "F7": [0.09, -0.09], "F8": [0.09, -0.09]}, "list_of_orders": [{"order": "the ground state's order (spins opposed in half of the Cu–Cu pairs at 3.60 Å, half of the Cu–Fe pairs at 3.60 Å, all at 3.63 Å and none at 3.67 Å)", "energy_meV_per_magnetic_atom": -23}, {"order": "Cu opposed to Fe (spins opposed in none of the Cu–Cu pairs at 3.60 Å, all of the Cu–Fe pairs at 3.60 Å, all at 3.63 Å and all at 3.67 Å)", "energy_meV_per_magnetic_atom": -21}, {"order": "spins opposed in half of the Cu–Cu pairs at 3.60 Å, half of the Cu–Fe pairs at 3.60 Å, all at 3.63 Å and all at 3.67 Å", "energy_meV_per_magnetic_atom": -20}, {"order": "parallel spins", "energy_meV_per_magnetic_atom": 0}]}, "structure": {"cell": {"a": 12.382, "b": 7.346, "c": 12.874, "beta": 109.76}, "sites": [["Na", "4a", 0, 0.0309, 0], ["Na", "4a", 0.0038, 0.2259, 0.7462], ["Na", "4a", 0.2535, 0.0371, 0.2476], ["Na", "4a", 0.2535, 0.4614, 0.7591], ["Cu", "4a", 0.0038, 0.4988, 0.5062], ["Cu", "4a", 0.2539, 0.2489, 0.5061], ["Fe", "4a", 0.0043, 0.2449, 0.2567], ["Fe", "4a", 0.2539, 0.2509, 0.0038], ["F", "4a", 0.0502, 0.0548, 0.1758], ["F", "4a", 0.0587, 0.441, 0.1874], ["F", "4a", 0.0922, 0.3158, 0.9671], ["F", "4a", 0.1289, 0.3332, 0.5505], ["F", "4a", 0.1636, 0.2319, 0.3548], ["F", "4a", 0.2056, 0.0196, 0.0421], ["F", "4a", 0.2111, 0.1951, 0.8459], ["F", "4a", 0.295, 0.3052, 0.1619], ["F", "4a", 0.3008, 0.4823, 0.9648], ["F", "4a", 0.3447, 0.2634, 0.6569], ["F", "4a", 0.3828, 0.1741, 0.4628], ["F", "4a", 0.4168, 0.1879, 0.0455], ["F", "4a", 0.4471, 0.0672, 0.8284], ["F", "4a", 0.4576, 0.4538, 0.8306]], "relaxed_in": "r²SCAN+U (U = 2.5 eV on Fe)", "starting_structure": "a measured one from the Crystallography Open Database"}, "ground_state": {"method": "r²SCAN+U", "program": "dft", "energy_above_hull_meV_per_atom": 9}, "notes_on_the_results": {"notes": ["By their coarse meshes of k-points, the list's energies can be several meV off.", "The crystal's relaxation began in space group C2/c with 44 atoms in the primitive cell, and didn't keep that symmetry.", "Spins are opposed in half of the Cu1–Cu2 pairs at 3.60 Å and in all of the Cu1–Fe2 pairs at 3.61 Å. The spins form (101) layers 1.8 Å apart, two up and two down. The pairs that F bridges at over 140° are Cu–F–Cu at 3.60 Å (141°), all opposed; and Cu–F–Fe at 3.63 Å (141°) and 3.64 Å (142°), all opposed.", "This is the lowest state found from 23 collinear starts. The list's distances and energies, per Cu or Fe atom, are from rougher runs with fewer k-points, on the structure relaxed from parallel spins. With the two compared states relaxed and with the full k-points, this state lies 26 meV per Cu or Fe atom below parallel spins. The list leaves out further states, from −18.1 up.", "The crystal has moments on Cu, which has no U, and in our tests on such compounds the gap in r²SCAN+U was typically a third of HSE06's."]}}